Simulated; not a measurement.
{"film": "Ir", "face": "Ir(111)", "precursor": "Ir(acac)(CO)2", "co_reactants": ["CH3CH2OH"], "abbreviations": {"Hacac": "acetylacetone (enol), C5H8O2", "acac": "acetylacetonate, C5H7O2"}, "about": "A calculated cycle of thermal atomic layer deposition (ALD), in growth on one face of the film itself, so it says nothing of nucleation on another material. Its values are calculated, and use a measurement only where they say so. The precursor and the process may never have been tried, and volatility wasn't calculated. * marks an adsorbed species, (g) a gas and (s) a solid. Formulas show which atoms are joined, and no multiple bonds.", "caveat": "In rev-vdW-DF2's tests of this slab with Cl, CO and an adatom, a finer k-mesh than the energies' moved an energy of adsorption by up to 0.02 eV (1.0%), a wider cell (where the site was the same) by 0.05 eV (2.3%), and more held layers by 0.06 eV (2.9%), where the percentages are of those energies' mean size.", "series": ["Thermal ALD on Ir(111) with CH3CH2OH, in which the metal's precursor changes", "Thermal ALD on Ir(111) from Ir(acac)(CO)2, in which the co-reactant changes", "Thermal ALD from Ir(acac)(CO)2 and CH3CH2OH, in which the film or its face changes"], "conditions": "Ir(acac)(CO)2 at 10 Pa for 2 s, then CH3CH2OH at 100 Pa for 10 s, each followed by 5 s in vacuum.", "method": {"slab": "The slab was cut from the crystal at rev-vdW-DF2's lattice (a = 3.859 Å), and is 11.1 Å thick, with its lowest 67% of atoms held.", "dft": "Plane-wave PAW DFT in our DFT code. Each adsorbed fragment and each step was calculated alone on a slab about 11 to 14 Å wide. Learned potentials proposed poses and paths, and rev-vdW-DF2 gave the structures and the adsorbates' harmonic vibrations. r²SCAN+rVV10, optB88-vdW and RPBE are single points on those. optB88-vdW is close kin to rev-vdW-DF2, so their agreement shows little. RPBE has no dispersion, and can leave a molecule unbound on those structures, which acts as a false barrier to its landing, so its kinetics means little for bulky precursors.", "network": "The steps were listed by rule: the loss of each ligand, the scissions of small fragments, chosen transfers of H and of ligands, and the ways to volatile products. A step outside that list may be faster. A metal complex or silane that any of our cycles doses is taken only in the pose in which it lands, even where a step makes it on the face. Some have a form that is lower by 0.2 to about 2 eV, so such a step can be far too slow. A larger ligand breaks down only by the one or two routes that a rough search with the learned potential PET-MAD found easiest, and takes H in one order. That choice matters: for one Ru precursor, adding other cycles' carbon fragments cut the growth 7 to 600 times, and the precursor's own deposition thousands of times.", "rates": "Harmonic transition-state theory, on the adsorbates' own modes less a saddle's lowest, with those under 50 cm⁻¹ raised to that, and ideal gases with their full entropy. There's no tunnelling, and equivalent paths count once. Diffusion and a molecule's landing in its adsorbed state are assumed to have no barrier. An atom joins or leaves a solid, with no barrier, as a bare adatom. On a flat face a lone one usually lies well above the solid, so the last ligand may leave more easily at a real step or island. A metal atom can also do so with one of the face's O, as at a kink, and in a further run with one halogen. Either can give etching, which may or may not be real. Where DFT's layers of a compound film's own elements, or of Al or Zn, gather into islands, atoms also pass straight between those and the solids, which can speed etching as well as growth, though a step's values are a lone adatom's. Other atoms first have to leave theirs.", "simulation": "Our own mean-field rate equations, with 15 sites a nm² and nothing fitted to measurements, ran from the clean face for up to 100 cycles. Residues can go on building up for thousands, so even a growth that isn't marked as still changing may later fall, or stop. By-products never return, one with a metal, Si or B but no C or H leaves no faster than its vapour pressure in that functional allows (where it isn't also a reactant, and the calculated solids and 100 Pa of O2 can make it up; RPBE's is often many powers of ten above the others', and can give false etching), and the face keeps its structure. In a cycle, residues stay on top and block the face, and a solid that their chemical potentials favour is only noted. The precursor was also run by itself, on the steps that all its cycles on this face share, and once more with its metal's carbides, nitrides, oxides and phosphides free to grow and one atomic layer of the film within reach. Any carbon of its own can also become graphite, with no barrier, in a third such run, and in no other. In those three its own O, and its N except on a nitride, are crowded as its other fragments are. No other solid has a surface of its own, so the model can miss the growth of an oxide that ends a real window. The cycles ended sooner only where they repeated exactly, or were very slow to integrate. Any others are marked as still changing if their deposit varied by over 5% plus 0.005 atoms a nm² in the last 30, unless they swing. A swing's mean can depend on the time steps. Bare foreign adatoms that are under 1e-20 a site name no solid, unless the face also holds islands of them, or bare carbon chains.", "crowding": "A fragment's binding weakens as in DFT's layers of it, or of one with the same two or more atoms other than H, and steeply beyond the densest, which a small cell can make too sharp for a large ligand. Any other, and NH3, is raised by the layer's spreading pressure times its van der Waals footprint, and if it's volatile by at most its binding. Any attraction in DFT's layers is left out, unless single atoms gather into islands. A gas with a calculated vapour pressure counts as volatile above 1e-4 Pa, a sharp switch that can itself start or stop the growth. Only this cycle's own layers lend their curves, so another cycle on this face may crowd the same fragment differently. A molecule that may lie on top of the layer takes almost no room, so one that evaporates slowly can pile up past a layer. A metal complex's saddle is raised as its reactants are, and any other by the mean of its two sides. There are no hydrogen bonds between unlike species, so NH3 and H2O are hindered too much. In 5678 of our rev-vdW-DF2 calculations of a fragment or a saddle in a layer of another, made after this rule was chosen, the mean rise was 0.52 eV, and 0.80 eV by this rule, whose mean error was 0.50 eV (77% of the rises' mean size). 40% of those layers were of O, CO, Cl or F, and 75% on pure metals. A full layer can jam, since a step's products need their whole size in it, which can give a false lack of growth. Growth can be very sensitive to those sizes: making one residue 7% smaller cut one cycle's a hundredfold, and giving fragments that differ only in H their own sizes, in place of one, moved some onsets by over 200 K, in several functionals alike. The model also assumes that H crowds only H, that bare metal atoms crowd only each other, that a co-reactant's own O, N, halogen, Si, B, Al or Zn species crowd only each other (but for O beside a halide or oxide precursor), and that all the rest crowd each other. In DFT's layers those groups do crowd each other. The assumption stands in for a real layer's defects and for reactions on top of it, so the groups' amounts can add up to more than a real face holds. One further run has a single group. Where a layer was calculated in two cells, and its lone fragment binds more strongly in the wider one than in the narrower, that gain is left out, as is any smaller repulsion."}, "checks_against_measurements": ["This model missed our pass mark against published processes (70% of each outcome right, and temperatures within 50 K, better than guessing their median and 75% in order). So did an earlier version, whose cases guided its changes. It ran at its own doses, on flat faces, and is fitted to no case, but wasn't built blind to any. Growth counted, self-limited or not, at any temperature that the paper tried, unless one foreign solid stayed favoured. The figures are rev-vdW-DF2's. Its new cases are too few for a pass. Of 6 processes that grew the metal, it grew it in 3, but all of those are just old cases with one more dose. In 6 that grew an oxide or a nitride, it grew no metal, but nothing else either. For 7 precursors, its temperatures of decomposition were a mean 219 K from the published ones (42% of the absolute temperature; +162 K with its sign), or 120 K (23%; +40 K) if their carbon can become graphite, against 85 K for guessing their median. Many of the published ones are only upper bounds, and one is disputed. On the old cases, which are no test of the changes, it grew the metal in 19 of the 24 that did (RPBE in 4, and rev-vdW-DF2 in 2 if every adsorbate crowds every other), and wrongly in 3 of the 11 that didn't. It was off by 78 K (16%; +58 K) in 18 lowest reported temperatures of growth, against 47 K for guessing, and by 267 K (50%; +255 K) in 8 of decomposition, or 126 K (24%; +37 K) with graphite, against 86 K. Temperatures outside 50 to 650 °C count as those ends, and without graphite 9 of the 15 precursors didn't decompose below 650 °C. Most of the processes that grew the metal burn the ligands of Ru, Rh or Ir, and none confirms the model's growth from a chloride, or of a silicide or an aluminide.", "Against the tabulated enthalpies of 26 whole reactions of 12 precursors (halides, carbonyls and RuO₄), for each molecule of precursor, the mean absolute error was 1.57 eV (47% of the mean size) in rev-vdW-DF2, 1.59 (47%) in r²SCAN+rVV10, 1.94 (57%) in optB88-vdW and 1.76 (52%) in RPBE. Every one was too far uphill in every method, so the methods' spread doesn't show this error. VASP repeated three of them in all but RPBE, and was a further 0.05 to 0.36 eV uphill (2% to 13% of the error). In rev-vdW-DF2, 93 differences between them of over 0.3 eV (5.1 on average) were 15% off, and 95% had the right sign. So rev-vdW-DF2 missed our pass mark (0.5 eV and 15%). For 3 that burn two precursors' ligands, the mean absolute error was 5.53 eV (8.9% of the mean size) in rev-vdW-DF2, 4.46 (7.1%) in r²SCAN+rVV10, 5.67 (9.1%) in optB88-vdW and 4.88 (7.8%) in RPBE. So rev-vdW-DF2 missed our pass mark (the same).", "Against 15 barriers of small molecules on Ru, Rh, Ir and NiAl, derived from measurements (three are those of functionals that match molecular beams, one of them RPBE), the mean absolute error was 0.41 eV (46% of the mean size) in rev-vdW-DF2, 0.50 (55%) in r²SCAN+rVV10, 0.35 (39%) in optB88-vdW and 0.16 (18%) in RPBE. On average rev-vdW-DF2 put the 7 from the gas 0.56 eV (77%) too low, the 5 splittings on the surface 0.29 eV (31%) too low and the 3 recombinations 0.28 eV (22%) too high. In rev-vdW-DF2, 29 differences between them of over 0.2 eV (0.87 on average) were 58% off, and 86% had the right sign. So rev-vdW-DF2 missed our pass mark (0.2 eV and 25%, with differences under 50% off and 85% right in sign). RPBE met it. Trends between faces are barely tested. No measured case had a halogen, a precursor or a large ligand, or was on Mo or a silicide.", "Against 9 binding energies of H, O and small molecules on Ru, Rh and Ir, derived from measurements, the mean absolute error was 0.33 eV (29% of the mean size) in rev-vdW-DF2, 0.49 (43%) in r²SCAN+rVV10, 0.33 (29%) in optB88-vdW and 0.29 (25%) in RPBE. In rev-vdW-DF2, all of them were too strong. RPBE's error is mostly that of NH₃ and two alkanes, which it binds too weakly or not at all. In rev-vdW-DF2, 7 differences between them of over 0.2 eV (0.61 on average) were 25% off, and 100% had the right sign. So rev-vdW-DF2 missed our pass mark (0.2 eV and 25%, with differences under 50% off and 85% right in sign). Trends between faces are barely tested. No measured case had a halogen, a precursor or a large ligand, or was on Mo or a compound."], "this_network": {"fragments": 61, "steps": {"with a saddle": 92, "with an estimated top": 2}, "layers": 11}, "how_steps_are_given": "Each functional's list is the reaction energy and the barrier (electronic, in eV), and log10 of the rate constant per second at 200, 300 and 400 °C. All are for the bare face, and count from reactants that lie apart, so crowding changes them. A rate is the constant times each reactant's coverage, and a landing's is for one site at its dose's pressure. The bonds and the prefactor are rev-vdW-DF2's, and the prefactor goes with the electronic barrier at 300 °C. The lists of fastest steps rank only scissions, chosen transfers and desorption, and not additions or most other reverse steps, which may be faster.", "cycle": {"simulation": "rev-vdW-DF2's at 275 °C", "outcome": "unlimited growth, with solid C favoured", "its last cycle's balance for each Ir atom, to two figures, without traces but with side reactions, which an endless supply of gas can make huge": "Ir(acac)(CO)2(g) + 0.17 CH3CH2OH(g) → Ir(s) + 0.14 CH3CHO(g) + 1.5 C2H2(g) + 4 CO(g) + 2.2 H2(g)", "doubt": "For its gases to leave at 275 °C, the model's crowding has to weaken their binding: C2H2's by at least 1.0 eV. On a real face they may stay, or react in another way.", "route": "One closed route along that cycle's net flows, for one unit of Ir. Others run beside it, so its net reaction needn't be the balance. On balance this route takes up no CH3CH2OH.", "net": {"reaction": "Ir(acac)(CO)2(g) → Ir(s) + 3/2 C2H2(g) + 4 CO(g) + 2 H2(g)", "electronic energy, and free energy at 200, 300 and 400 °C with each gas at 1 bar, in eV": {"rev-vdW-DF2": [8.03, 2.69, 1.74, 0.8], "r²SCAN+rVV10": [8.64, 3.3, 2.36, 1.42], "optB88-vdW": [7.86, 2.52, 1.58, 0.63], "RPBE": [7.3, 1.96, 1.02, 0.08]}, "agreement": "The functionals agree on the sign at 300 °C, where they differ by up to 1.34 eV, or 80% of its mean size.", "by_other_methods": {"about": "Enthalpy at 298 K, partly from measurement. The gases and the solid's free atoms are in each method, in Gaussians, with rev-vdW-DF2's vibrations. The atoms condense by their elements' measured enthalpies of sublimation (CRC Handbook, 2000), and a compound forms from its elements in rev-vdW-DF2. It has no spin–orbit coupling, whose lowering of a heavy atom would put deposition further downhill. No rate or simulation uses it. Against the tabulated enthalpies of 12 reductions of gaseous halides and oxides by H₂, the mean absolute error was 0.46 eV (20% of the mean size) in ωB97M-V, 0.55 (23%) in ωB97M(2) and 0.35 (15%) in CCSD(T). So ωB97M-V missed our pass mark (0.5 eV and 15%). On the 26 reactions by which the slabs' methods were checked, the mean absolute error was 0.72 eV (21% of the mean size) in ωB97M-V, 0.85 (25%) in ωB97M(2) and 0.32 (9.4%) in CCSD(T). On the 3 that burn ligands, the mean absolute error was 1.68 eV (2.7% of the mean size) in ωB97M-V, 1.68 (2.7%) in ωB97M(2) and 0.32 (2.1%) in CCSD(T) (on the 1 that gave a value). No scored case had Rh or Ir.", "enthalpy_at_25_°C_eV": {"CCSD(T)": 5.97, "ωB97M-V": 5.99, "ωB97M(2)": 6.64}}}, "doses": [{"dose": "Ir(acac)(CO)2", "sum": "Ir(acac)(CO)2(g) + 2 CH* → Ir(s) + CH3C(C)O* + 3/2 C2H2(g) + 3 CO(g) + 3/2 H2(g)", "steps": [{"step": "Ir(acac)(CO)2(g) → Ir(acac)(CO)2*", "rev-vdW-DF2": [-2.99, 0.0, 3.6, 3.6, 3.6], "r²SCAN+rVV10": [-3.57, 0.0, 3.6, 3.6, 3.6], "optB88-vdW": [-3.0, 0.0, 3.6, 3.6, 3.6], "RPBE": [-0.96, 0.0, 3.6, 3.6, 3.6]}, {"step": "Ir(acac)(CO)2* → Ir(acac)(CO)* + CO*", "rev-vdW-DF2": [-0.07, 0.42, 7.6, 8.3, 8.8], "r²SCAN+rVV10": [-0.07, 0.35, 8.3, 8.9, 9.4], "optB88-vdW": [-0.08, 0.45, 7.3, 8.1, 8.6], "RPBE": [-0.33, 0.79, 3.7, 5.1, 6.1], "bonds_at_the_saddle": "Ir–C 2.91 Å", "log10_prefactor": 12.0}, {"step": "Ir(acac)(CO)* → Ir(acac)* + CO*", "rev-vdW-DF2": [-0.04, 0.33, 8.7, 9.2, 9.6], "r²SCAN+rVV10": [-0.18, 0.22, 9.8, 10.1, 10.4], "optB88-vdW": [0.06, 0.34, 8.5, 9.1, 9.5], "RPBE": [0.39, 0.83, 3.3, 4.8, 5.9], "bonds_at_the_saddle": "Ir–C 2.63 Å", "log10_prefactor": 12.1}, {"step": "Ir(acac)* → Ir(CH3C(O)CC(CH3)O)* + H*", "rev-vdW-DF2": [-0.18, 0.9, 5.1, 6.5, 7.6], "r²SCAN+rVV10": [-0.25, 0.91, 4.9, 6.4, 7.5], "optB88-vdW": [-0.1, 0.95, 4.4, 6.0, 7.2], "RPBE": [0.08, 1.09, 3.0, 4.9, 6.1], "bonds_at_the_saddle": "C–H 1.50 Å", "log10_prefactor": 14.4}, {"step": "Ir(CH3C(O)CC(CH3)O)* → Ir* + CH3C(O)CC(CH3)O*", "rev-vdW-DF2": [0.32, 0.93, 3.7, 5.5, 6.7], "r²SCAN+rVV10": [0.33, 0.97, 3.3, 5.1, 6.4], "optB88-vdW": [0.27, 0.83, 4.8, 6.3, 7.4], "RPBE": [0.18, 0.78, 5.3, 6.7, 7.8], "bonds_at_the_saddle": "Ir–O 2.68 Å", "log10_prefactor": 13.6}, {"step": "CH3C(O)CC(CH3)O* → CH3C(C)O* + CH3CO*", "rev-vdW-DF2": [-0.19, 0.73, 5.0, 6.3, 7.1], "r²SCAN+rVV10": [-0.17, 0.74, 4.9, 6.2, 7.1], "optB88-vdW": [-0.17, 0.83, 4.0, 5.4, 6.4], "RPBE": [-0.48, 0.88, 3.5, 5.0, 6.0], "bonds_at_the_saddle": "C–C 1.90 Å", "log10_prefactor": 12.7}, {"step": "CH3CO* → CH2CO* + H*", "rev-vdW-DF2": [0.23, 0.95, 3.2, 4.7, 5.8], "r²SCAN+rVV10": [0.11, 0.88, 3.9, 5.4, 6.4], "optB88-vdW": [0.33, 1.08, 1.8, 3.5, 4.8], "RPBE": [0.49, 1.19, 0.6, 2.6, 4.0], "bonds_at_the_saddle": "C–H 1.48 Å", "log10_prefactor": 13.1}, {"step": "CH2CO* → CHCO* + H*", "rev-vdW-DF2": [-0.23, 0.38, 10.8, 11.3, 11.7], "r²SCAN+rVV10": [-0.17, 0.45, 10.1, 10.7, 11.2], "optB88-vdW": [-0.22, 0.42, 10.3, 10.9, 11.4], "RPBE": [-0.35, 0.26, 12.1, 12.4, 12.6], "bonds_at_the_saddle": "C–H 1.43 Å", "log10_prefactor": 14.7}, {"step": "CHCO* → CO* + CH*", "rev-vdW-DF2": [-1.31, 0.41, 9.4, 10.1, 10.6], "r²SCAN+rVV10": [-1.49, 0.37, 9.9, 10.5, 10.9], "optB88-vdW": [-1.3, 0.44, 9.2, 9.9, 10.4], "RPBE": [-1.37, 0.39, 9.6, 10.3, 10.8], "bonds_at_the_saddle": "C–C 1.66 Å", "log10_prefactor": 13.7}, {"step": "CO* → CO(g)", "times": "3", "rev-vdW-DF2": [2.18, 2.18, -6.5, -2.7, 0.0], "r²SCAN+rVV10": [2.43, 2.43, -9.2, -4.8, -1.8], "optB88-vdW": [2.13, 2.13, -6.0, -2.3, 0.4], "RPBE": [1.8, 1.8, -2.5, 0.7, 2.9], "log10_prefactor": 16.5}, {"step": "2 CH* → C2H2*", "times": "3/2", "rev-vdW-DF2": [0.63, 1.26, -0.6, 1.8, 3.5], "r²SCAN+rVV10": [0.71, 1.31, -1.2, 1.3, 3.0], "optB88-vdW": [0.56, 1.23, -0.3, 2.0, 3.6], "RPBE": [0.58, 1.23, -0.3, 2.0, 3.6], "bonds_at_the_saddle": "C–C 2.33 Å", "log10_prefactor": 12.9}, {"step": "C2H2* → C2H2(g)", "times": "3/2", "rev-vdW-DF2": [3.06, 3.06, -14.7, -9.2, -5.3], "r²SCAN+rVV10": [3.38, 3.38, -18.1, -12.0, -7.7], "optB88-vdW": [2.89, 2.89, -13.0, -7.7, -4.0], "RPBE": [2.31, 2.31, -6.8, -2.6, 0.3], "log10_prefactor": 17.7}, {"step": "2 H* → H2*", "times": "3/2", "rev-vdW-DF2": [0.96, 1.01, 4.0, 6.0, 7.3], "r²SCAN+rVV10": [1.18, 1.19, 2.2, 4.4, 6.0], "optB88-vdW": [0.88, 0.95, 4.7, 6.5, 7.8], "RPBE": [0.77, 0.93, 4.9, 6.7, 7.9], "bonds_at_the_saddle": "H–H 0.76 Å", "log10_prefactor": 14.9}, {"step": "H2* → H2(g)", "times": "3/2", "rev-vdW-DF2": [0.05, 0.05, 11.1, 11.0, 11.0], "r²SCAN+rVV10": [0.06, 0.06, 11.0, 10.9, 10.9], "optB88-vdW": [0.06, 0.06, 11.0, 10.9, 10.9], "RPBE": [-0.02, 0.0, 11.8, 11.6, 11.5], "log10_prefactor": 11.4}, {"step": "Ir* → Ir(s)", "reaction_energy_eV": {"rev-vdW-DF2": -1.83, "r²SCAN+rVV10": -1.93, "optB88-vdW": -1.73, "RPBE": -1.72}}]}, {"dose": "CH3CH2OH", "sum": "CH3C(C)O* → CO(g) + 1/2 H2(g) + 2 CH*", "steps": [{"step": "CH3C(C)O* → CH3CO* + C*", "rev-vdW-DF2": [-0.16, 0.63, 5.1, 6.3, 7.0], "r²SCAN+rVV10": [-0.36, 0.52, 6.3, 7.2, 7.8], "optB88-vdW": [-0.11, 0.71, 4.3, 5.6, 6.5], "RPBE": [0.12, 0.95, 1.7, 3.4, 4.6], "bonds_at_the_saddle": "C–C 1.96 Å", "log10_prefactor": 11.8}, {"step": "CH3CO* → CH2CO* + H*", "values": "as above"}, {"step": "CH2CO* → CHCO* + H*", "values": "as above"}, {"step": "CHCO* → CO* + CH*", "values": "as above"}, {"step": "CO* → CO(g)", "values": "as above"}, {"step": "C* + H* → CH*", "rev-vdW-DF2": [-0.47, 0.63, 6.5, 7.6, 8.4], "r²SCAN+rVV10": [-0.37, 0.68, 6.0, 7.2, 8.1], "optB88-vdW": [-0.5, 0.66, 6.2, 7.3, 8.2], "RPBE": [-0.54, 0.62, 6.6, 7.7, 8.5], "bonds_at_the_saddle": "C–H 1.53 Å", "log10_prefactor": 13.2}, {"step": "2 H* → H2*", "times": "1/2", "values": "as above"}, {"step": "H2* → H2(g)", "times": "1/2", "values": "as above"}]}]}, "competing_reactions": {"fastest_steps_of_each_reactant_and_ligand": {"Ir(acac)(CO)2*": [{"step": "Ir(acac)(CO)2* → Ir(acac)(CO)* + CO*", "values": "as above"}, {"step": "Ir(acac)(CO)2* → Ir(CH3C(O)CC(CH3)O)(CO)2* + H*", "rev-vdW-DF2": [-0.22, 1.02, 3.0, 4.6, 5.7], "r²SCAN+rVV10": [-0.32, 0.99, 3.4, 4.9, 6.0], "optB88-vdW": [-0.03, 1.22, 0.9, 2.8, 4.2], "RPBE": [0.31, 1.53, -2.5, 0.1, 1.9], "bonds_at_the_saddle": "C–H 1.48 Å", "log10_prefactor": 13.6}, {"step": "Ir(acac)(CO)2* → Ir(CO)2* + acac*", "note": "Its top is the highest of several saddles.", "rev-vdW-DF2": [0.35, 1.16, 0.5, 2.6, 4.1], "r²SCAN+rVV10": [0.35, 1.17, 0.5, 2.6, 4.0], "optB88-vdW": [0.43, 1.21, 0.0, 2.2, 3.7], "RPBE": [0.48, 1.47, -2.7, -0.1, 1.8], "bonds_at_the_saddle": "Ir–O 2.51 Å", "log10_prefactor": 12.8}, {"step": "Ir(acac)(CO)2* → Ir(acac)(CO)2(g)", "rev-vdW-DF2": [2.99, 2.99, -12.9, -7.4, -3.6], "r²SCAN+rVV10": [3.57, 3.57, -19.0, -12.5, -7.9], "optB88-vdW": [3.0, 3.0, -13.0, -7.5, -3.7], "RPBE": [0.96, 0.96, 8.7, 10.4, 11.5], "log10_prefactor": 18.9}], "CH3CH2OH*": [{"step": "acac* + CH3CH2OH* → Hacac* + CH3CH2O*", "note": "Its top is the highest of several saddles.", "rev-vdW-DF2": [0.21, 0.21, 10.3, 10.8, 11.1], "r²SCAN+rVV10": [0.14, 0.14, 11.0, 11.4, 11.6], "optB88-vdW": [0.23, 0.23, 10.1, 10.6, 11.0], "RPBE": [0.44, 0.44, 7.8, 8.7, 9.4], "bonds_at_the_saddle": "O–H 1.17 Å, O–H 1.23 Å", "log10_prefactor": 12.6}, {"step": "CH3CH2OH* → CH3CH2OH(g)", "rev-vdW-DF2": [0.79, 0.79, 8.8, 10.1, 11.0], "r²SCAN+rVV10": [1.0, 1.0, 6.5, 8.3, 9.4], "optB88-vdW": [0.83, 0.83, 8.4, 9.8, 10.7], "RPBE": [-0.04, 0.0, 13.0, 13.1, 13.1], "log10_prefactor": 17.0}, {"step": "CH3CH2OH* → CH3CHOH* + H*", "rev-vdW-DF2": [-0.24, 0.66, 7.6, 8.6, 9.4], "r²SCAN+rVV10": [-0.35, 0.7, 7.2, 8.3, 9.1], "optB88-vdW": [-0.18, 0.75, 6.7, 7.9, 8.7], "RPBE": [0.0, 0.69, 7.4, 8.5, 9.2], "bonds_at_the_saddle": "C–H 1.60 Å", "log10_prefactor": 14.5}], "acac*": [{"step": "acac* + CH3CH2OH* → Hacac* + CH3CH2O*", "values": "as above"}, {"step": "acac* → CH3C(O)CC(CH3)O* + H*", "rev-vdW-DF2": [-0.39, 0.5, 9.4, 10.2, 10.7], "r²SCAN+rVV10": [-0.48, 0.52, 9.2, 10.0, 10.5], "optB88-vdW": [-0.36, 0.51, 9.2, 10.0, 10.6], "RPBE": [-0.46, 0.32, 11.2, 11.7, 12.0], "bonds_at_the_saddle": "C–H 1.48 Å", "log10_prefactor": 14.5}, {"step": "acac* → CH3C(CH)O* + CH3CO*", "rev-vdW-DF2": [-0.71, 0.39, 9.1, 9.8, 10.3], "r²SCAN+rVV10": [-0.8, 0.41, 9.0, 9.7, 10.2], "optB88-vdW": [-0.7, 0.37, 9.3, 10.0, 10.4], "RPBE": [-0.94, 0.36, 9.5, 10.1, 10.6], "bonds_at_the_saddle": "C–C 2.10 Å", "log10_prefactor": 13.2}], "CO*": [{"step": "CO* → CO(g)", "values": "as above"}, {"step": "CO* → C* + O*", "rev-vdW-DF2": [1.25, 3.12, -20.5, -14.8, -10.8], "r²SCAN+rVV10": [1.18, 3.24, -21.8, -15.9, -11.8], "optB88-vdW": [1.36, 3.23, -21.7, -15.8, -11.7], "RPBE": [1.66, 3.49, -24.5, -18.1, -13.6], "bonds_at_the_saddle": "C–O 1.82 Å", "log10_prefactor": 12.6}]}, "the_precursor_alone": {"about": "One dose and purge of the precursor on the clean face at 400 °C, in rev-vdW-DF2's simulation.", "gases_given_off_less_taken_up_per_nm2": {"CO(g)": 46, "H2(g)": 26, "C2H2(g)": 14, "Ir(acac)(CO)2(g)": -12, "CH2CO(g)": 0.66}, "left_on_each_nm2": {"C*": 3.1, "CH*": 1.4, "C2*": 0.85, "CHC*": 0.3}, "one_of_its_routes": "Ir(acac)(CO)2(g) → Ir(s) + 3/2 C2H2(g) + 4 CO(g) + 2 H2(g)", "steps": [{"step": "Ir(acac)(CO)2(g) → Ir(acac)(CO)2*", "values": "as above"}, {"step": "Ir(acac)(CO)2* → Ir(acac)(CO)* + CO*", "values": "as above"}, {"step": "Ir(acac)(CO)* → Ir(acac)* + CO*", "values": "as above"}, {"step": "Ir(acac)* → Ir(CH3C(O)CC(CH3)O)* + H*", "values": "as above"}, {"step": "Ir(CH3C(O)CC(CH3)O)* → Ir* + CH3C(O)CC(CH3)O*", "values": "as above"}, {"step": "CH3C(O)CC(CH3)O* → CH3C(C)O* + CH3CO*", "values": "as above"}, {"step": "CH3C(C)O* → CH3CO* + C*", "values": "as above"}, {"step": "CH3CO* → CH2CO* + H*", "times": "2", "values": "as above"}, {"step": "CH2CO* → CHCO* + H*", "times": "2", "values": "as above"}, {"step": "CHCO* → CO* + CH*", "times": "2", "values": "as above"}, {"step": "CO* → CO(g)", "times": "4", "values": "as above"}, {"step": "C* + H* → CH*", "values": "as above"}, {"step": "2 CH* → C2H2*", "times": "3/2", "values": "as above"}, {"step": "C2H2* → C2H2(g)", "times": "3/2", "values": "as above"}, {"step": "2 H* → H2*", "times": "2", "values": "as above"}, {"step": "H2* → H2(g)", "times": "2", "values": "as above"}, {"step": "Ir* → Ir(s)", "values": "as above"}]}, "by_thermodynamics": {"about": "Each reactant's most favourable overall reaction by itself or with the film, whatever its rate, among the calculated solids and this network's gases, by rev-vdW-DF2's free energy at 300 °C.", "Ir(acac)(CO)2": {"reaction": "Ir(acac)(CO)2(g) → Ir(s) + 13/4 C(s) + 2 CO2(g) + 7/4 CH4(g)", "electronic energy, and free energy at 200, 300 and 400 °C with each gas at 1 bar, in eV": {"rev-vdW-DF2": [-2.57, -4.21, -4.52, -4.82], "r²SCAN+rVV10": [-2.59, -4.23, -4.54, -4.84], "optB88-vdW": [-2.44, -4.08, -4.39, -4.69], "RPBE": [-2.17, -3.81, -4.12, -4.43]}, "agreement": "The functionals agree on the sign at 300 °C, where they differ by up to 0.42 eV, or 10% of its mean size."}, "CH3CH2OH": {"reaction": "CH3CH2OH(g) → 1/2 CO2(g) + 3/2 CH4(g)", "electronic energy, and free energy at 200, 300 and 400 °C with each gas at 1 bar, in eV": {"rev-vdW-DF2": [-0.68, -1.36, -1.48, -1.6], "r²SCAN+rVV10": [-0.68, -1.36, -1.48, -1.6], "optB88-vdW": [-0.71, -1.4, -1.52, -1.63], "RPBE": [-0.92, -1.61, -1.72, -1.84]}, "agreement": "The functionals agree on the sign at 300 °C, where they differ by up to 0.24 eV, or 15% of its mean size."}}, "decomposition_in_the_gas": {"method": "Single points in Gaussian bases in our DFT code, on PBE0-D3(BJ) structures, for the single steps that a search with the learned potential OrbMol-v2 found likeliest. Saddles have transition-state theory's rates, and bonds that break without one a ceiling, from rejoining at every collision. The rates are for 10 Pa of the vapour in 100 Pa of N2, and are forward ones alone, so less is lost where the products rejoin. Surfaces, chains and routes of several steps aren't counted, and can be far faster. Against 5 measured rates of silanes' and aluminium alkyls' eliminations at high pressure, the rates were off by a mean factor of 18.1 in ωB97M-V, 19.8 in PBE0-D3(BJ) and 86.0 in r²SCAN-D4. As free-energy barriers, in ωB97M-V, 8 differences between them of over 0.2 eV (0.68 on average) were 29% off, and 100% had the right sign. So ωB97M-V missed our pass mark (tenfold, with differences under 50% off and 85% right in sign). No transition metal's rate was checked, nor the slowing at low pressure. These rates aren't in the simulation.", "Ir(acac)(CO)2": {"fastest_at_400_°C": "Ir(acac)(CO)2 → Ir(acac)(CO) + CO", "log10 of a ceiling on the calculated channels' forward rate per second at 200, 300 and 400 °C": {"ωB97M-V": [-11.7, -6.4, -2.7], "PBE0-D3(BJ)": [-14.8, -9.0, -5.0], "r²SCAN-D4": [-15.8, -9.8, -5.7], "ωB97M(2)": [-13.8, -8.1, -4.2], "CCSD(T)": [-12.9, -7.4, -3.6]}}, "CH3CH2OH": {"fastest_at_400_°C": "CH3CH2OH → C2H4 + H2O", "log10 of the calculated channels' forward rate per second at 200, 300 and 400 °C": {"ωB97M-V": [-16.4, -11.2, -7.5], "PBE0-D3(BJ)": [-16.1, -10.9, -7.2], "r²SCAN-D4": [-14.7, -9.7, -6.2], "ωB97M(2)": [-16.9, -11.6, -7.8], "CCSD(T)": [-17.1, -11.8, -7.9]}}}}, "simulated_growth": {"about": "Simulated every 25 °C. Growth is the metal's atoms a nm² in the last cycle, and counts from 0.15. It's unlimited, as in chemical vapour deposition, if it's over 30 or if a dose of the precursor by itself still deposits over a quarter as much after 200 to 1,900 s of it, on the shared steps, which lack any traps or routes that this cycle's add. That deposit may then still be changing, by tenfold or more. What one reactant deposits otherwise is named at about that share, and etching is a net loss of the metal. Such rates assume an endless supply of gas. Self-limited growth needn't be saturated, since the cycle may clear the residues that stop a reactant by itself. A window is where growth is self-limited, the metal's share of the deposit is within 9 at.% of the film's, the precursor doesn't go on depositing with its residues, and no foreign solid is named. One is named only if it's favoured at the end of every dose (in unlimited growth, of the precursor's), among the elements and the incomplete set of compounds, nearly all binary, that were calculated. The face also has to hold over one atom a nm² of each of its foreign elements, even if only in whole ligands, so a solid may be favoured within a window too. Of several, the one that gains most for each of its atoms is named, though another may be more stable. All four functionals put every checked deposition from a halide, a carbonyl or RuO4 too far uphill, by about half of its enthalpy's mean size, so a lack of growth, or etching, may be false even where they agree.", "doubt": "The precursor's carbon has no sink in the model's main runs, so any that stays shuts the face, and limits the growth by assumption. A lack of deposition by the precursor alone, or a window's upper end, is therefore no sign that it's stable. In the other limit, if its carbon can also become graphite with no barrier, which may be too easy, the precursor alone first goes on depositing at 175 °C in rev-vdW-DF2. Only bare C atoms and chains become graphite, so any other fragments can jam the face, and delay that by over 100 K.", "rev-vdW-DF2": {"outcomes": {"50 to 250 °C": "no growth of Ir, with solid C favoured", "275 to 650 °C": "unlimited growth, with solid C favoured"}, "°C": [100, 150, 200, 250, 300, 350, 400], "Ir in a cycle": [0, 0, 0, 0.056, 0.63, 2.5, 9.3], "Ir from the precursor alone, with no sink for its carbon": [0, 0.015, 0, 0.018, 0.36, 2.4, 8.9], "Ir from the precursor alone, if its residues can form solids, and its carbon graphite, with no barrier": [0, 0.11, 1.5, 22, 220, 1600, 8200], "C left in broken ligands by its first dose": [6.7, 5.9, 7.4, 13, 13, 8.8, 6.8], "at_250_°C_where_the_cycles_give_no_growth": {"left_on_each_nm2": {"CH*": 4.5, "CH3C(C)O*": 2.5, "CH2C*": 0.21, "CHC*": 0.11}, "most_limiting_step": "C2H2* → C2H2(g), in the dose and purge of Ir(acac)(CO)2. Its barrier on the bare face is 3.06 eV. Made ten times faster both ways, it raises the growth a few cycles later from 0.056 to 0.14, the most of 16 tried that pile up no residue. Over the last 20 of 200 more cycles the mean growth is 0.14 with that haste, and 0.056 without."}}, "r²SCAN+rVV10": {"outcomes": {"50 to 275 °C": "no growth of Ir, with solid C favoured", "300 to 650 °C": "unlimited growth, with solid C favoured"}, "°C": [100, 150, 200, 250, 300, 350, 400], "Ir in a cycle": [0, 0.0075, 0, 0.015, 0.16, 1.0, 7.6], "Ir from the precursor alone, with no sink for its carbon": [0, 0.0058, 0, 0, 0.11, 0.95, 7.5], "Ir from the precursor alone, if its residues can form solids, and its carbon graphite, with no barrier": [0, 0.021, 0.37, 4.4, 47, 370, 2200], "C left in broken ligands by its first dose": [7.5, 6.3, 5.0, 8.2, 10, 9.7, 8.7], "at_275_°C_where_the_cycles_give_no_growth": {"left_on_each_nm2": {"CH*": 8.4, "CH2C*": 0.29, "CHC*": 0.24, "CH3C*": 0.19}, "most_limiting_step": "C2H2* → C2H2(g), in the dose and purge of CH3CH2OH. Its barrier on the bare face is 3.38 eV. Made ten times faster both ways, it raises the growth a few cycles later from 0.07 to 0.15, the most of 14 tried that pile up no residue. Over the last 20 of 200 more cycles the mean growth is 0.15 with that haste, and 0.07 without."}}, "optB88-vdW": {"outcomes": {"50 to 275 °C": "no growth of Ir, with solid C favoured", "300 to 650 °C": "unlimited growth, with solid C favoured"}, "°C": [100, 150, 200, 250, 300, 350, 400], "Ir in a cycle": [0, 0, 0, 0.029, 0.6, 3.1, 8.3], "Ir from the precursor alone, with no sink for its carbon": [0, 0.008, 0, 0.0073, 0.21, 1.9, 8.3], "Ir from the precursor alone, if its residues can form solids, and its carbon graphite, with no barrier": [0, 0.12, 2.1, 33, 340, 2400, 12000], "C left in broken ligands by its first dose": [7.3, 6.3, 11, 16, 16, 12, 5.7], "at_275_°C_where_the_cycles_give_no_growth": {"left_on_each_nm2": {"CH3C(C)O*": 4.8, "CH*": 0.79}, "most_limiting_step": "CH3CO* → CH2CO* + H*, in the dose and purge of CH3CH2OH. Its barrier on the bare face is 1.08 eV. Made ten times faster both ways, it raises the growth a few cycles later from 0.15 to 0.65, the most of 20 tried that pile up no residue. Over the last 20 of 200 more cycles the mean growth is 0.65 with that haste, and 0.15 without."}}, "RPBE": {"outcomes": {"50 to 650 °C": "no growth of Ir, with solid C favoured"}, "°C": [100, 150, 200, 250, 300, 350, 400], "Ir in a cycle": [0, 0, 0, 0, 0, 0, 0], "Ir from the precursor alone, with no sink for its carbon": [0, 0, 0, 0, 0, 0, 0], "Ir from the precursor alone, if its residues can form solids, and its carbon graphite, with no barrier": [0, 0.0072, 0.036, 0.32, 0.53, 0.47, 0.38], "C left in broken ligands by its first dose": [0, 0.23, 0.91, 0.76, 0.98, 0.93, 0.73], "at_400_°C_where_the_cycles_give_no_growth": {"left_on_each_nm2": {"C*": 2.0}, "most_limiting_step": "The face is still slowly filling with C, of which the doses remove less than they bring."}}, "rev-vdW-DF2, if every adsorbate crowds every other": {"50 to 250 °C": "no growth of Ir, with solid C favoured", "275 to 650 °C": "unlimited growth, with solid C favoured"}}, "one_simulated_cycle": {"about": "Cycle 28 of rev-vdW-DF2's simulation at 275 °C, on each nm². Only the largest amounts are given.", "doses": [{"dose": "Ir(acac)(CO)2", "gases_given_off_less_taken_up": {"CO(g)": 0.54, "H2(g)": 0.23, "Ir(acac)(CO)2(g)": -0.2, "C2H2(g)": 0.19}, "left_after_its_purge": {"CH*": 4.9, "CH3C(C)O*": 2.1, "CH2C*": 0.27, "CHC*": 0.19}}, {"dose": "CH3CH2OH", "gases_given_off_less_taken_up": {"CO(g)": 0.28, "H2(g)": 0.21, "C2H2(g)": 0.12, "CH3CH2OH(g)": -0.034, "CH3CHO(g)": 0.028}, "left_after_its_purge": {"CH*": 5.2, "CH3C(C)O*": 1.8, "CH2C*": 0.26, "CHC*": 0.2, "C*": 0.075}}]}, "simulated_window_up_to_400_°C": {"rev-vdW-DF2": "none", "r²SCAN+rVV10": "none", "optB88-vdW": "none", "RPBE": "none", "agreement": "No functional has one.", "rev-vdW-DF2, if every adsorbate crowds every other": "none"}}